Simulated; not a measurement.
{"film": "CoSi2", "face": "CoSi₂(110)", "precursor": "Co(Me-amd)2", "co_reactants": ["SiH4"], "abbreviations": {"HMe-amd": "N,N'-dimethylacetamidine, C4H10N2", "Me-amd": "N,N'-dimethylacetamidinate, C4H9N2"}, "about": "A calculated cycle of thermal atomic layer deposition (ALD), in growth on one face of the film itself, so it says nothing of nucleation on another material. Its values are calculated, and use a measurement only where they say so. The precursor and the process may never have been tried, and volatility wasn't calculated. * marks an adsorbed species, (g) a gas and (s) a solid. Formulas show which atoms are joined, and no multiple bonds.", "caveat": "In rev-vdW-DF2's tests of this slab with Cl, CO and an adatom, a finer k-mesh than the energies' moved an energy of adsorption by up to 0.03 eV (1.8%), a wider cell (where the site was the same) by 0.02 eV (1.3%), and more held layers by 0.03 eV (1.8%), where the percentages are of those energies' mean size.", "series": ["Thermal ALD on CoSi₂(110) with SiH4, in which the metal's precursor changes", "Thermal ALD on CoSi₂(110) from Co(Me-amd)2, in which the co-reactant changes", "Thermal ALD from Co(Me-amd)2 and SiH4, in which the film or its face changes"], "conditions": "Co(Me-amd)2 at 10 Pa for 2 s, then SiH4 at 100 Pa for 10 s, each followed by 5 s in vacuum.", "method": {"slab": "The slab was cut from the crystal at rev-vdW-DF2's lattice (a = 5.349 Å), and is 7.6 Å thick, with its lowest 60% of atoms held and Co and Si outermost. In rev-vdW-DF2 its surface energy is 16% above that of the lowest face that was tried, (111), at chemical potentials midway between those of the film's equilibria with its two neighbouring solids.", "dft": "Plane-wave PAW DFT in our DFT code. Each adsorbed fragment and each step was calculated alone on a slab about 11 to 14 Å wide. Learned potentials proposed poses and paths, and rev-vdW-DF2 gave the structures and the adsorbates' harmonic vibrations. r²SCAN+rVV10, optB88-vdW and RPBE are single points on those. optB88-vdW is close kin to rev-vdW-DF2, so their agreement shows little. RPBE has no dispersion, and can leave a molecule unbound on those structures, which acts as a false barrier to its landing, so its kinetics means little for bulky precursors.", "network": "The steps were listed by rule: the loss of each ligand, the scissions of small fragments, chosen transfers of H and of ligands, and the ways to volatile products. A step outside that list may be faster. A metal complex or silane that any of our cycles doses is taken only in the pose in which it lands, even where a step makes it on the face. Some have a form that is lower by 0.2 to about 2 eV, so such a step can be far too slow. A larger ligand breaks down only by the one or two routes that a rough search with the learned potential PET-MAD found easiest, and takes H in one order. That choice matters: for one Ru precursor, adding other cycles' carbon fragments cut the growth 7 to 600 times, and the precursor's own deposition thousands of times.", "rates": "Harmonic transition-state theory, on the adsorbates' own modes less a saddle's lowest, with those under 50 cm⁻¹ raised to that, and ideal gases with their full entropy. There's no tunnelling, and equivalent paths count once. Diffusion and a molecule's landing in its adsorbed state are assumed to have no barrier. An atom joins or leaves a solid, with no barrier, as a bare adatom. On a flat face a lone one usually lies well above the solid, so the last ligand may leave more easily at a real step or island. A metal atom can also do so with one of the face's O, as at a kink, and in a further run with one halogen. Either can give etching, which may or may not be real. Where DFT's layers of a compound film's own elements, or of Al or Zn, gather into islands, atoms also pass straight between those and the solids, which can speed etching as well as growth, though a step's values are a lone adatom's. Other atoms first have to leave theirs.", "simulation": "Our own mean-field rate equations, with 15 sites a nm² and nothing fitted to measurements, ran from the clean face for up to 100 cycles. Residues can go on building up for thousands, so even a growth that isn't marked as still changing may later fall, or stop. By-products never return, one with a metal, Si or B but no C or H leaves no faster than its vapour pressure in that functional allows (where it isn't also a reactant, and the calculated solids and 100 Pa of O2 can make it up; RPBE's is often many powers of ten above the others', and can give false etching), and the face keeps its structure. In a cycle, residues stay on top and block the face, and a solid that their chemical potentials favour is only noted. The precursor was also run by itself, on the steps that all its cycles on this face share, and once more with its metal's carbides, nitrides, oxides and phosphides free to grow and one atomic layer of the film within reach. Any carbon of its own can also become graphite, with no barrier, in a third such run, and in no other. In those three its own O, and its N except on a nitride, are crowded as its other fragments are. No other solid has a surface of its own, so the model can miss the growth of an oxide that ends a real window. The cycles ended sooner only where they repeated exactly, or were very slow to integrate. Any others are marked as still changing if their deposit varied by over 5% plus 0.005 atoms a nm² in the last 30, unless they swing. A swing's mean can depend on the time steps. The metal and each calculated compound of the film's two elements can grow, with no barrier to nucleation or to mixing, though a bare metal atom reaches a compound only through its pure solid, and one atomic layer of the earlier film can react in each cycle, or in the whole of a reactant's run by itself. Many windows rest on that depth. Si or B that nothing takes up stays adsorbed, so its dose limits itself by assumption. Bare foreign adatoms that are under 1e-20 a site name no solid, unless the face also holds islands of them, or bare carbon chains.", "crowding": "A fragment's binding weakens as in DFT's layers of it, or of one with the same two or more atoms other than H, and steeply beyond the densest, which a small cell can make too sharp for a large ligand. Any other, and NH3, is raised by the layer's spreading pressure times its van der Waals footprint, and if it's volatile by at most its binding. Any attraction in DFT's layers is left out, unless single atoms gather into islands. A gas with a calculated vapour pressure counts as volatile above 1e-4 Pa, a sharp switch that can itself start or stop the growth. Only this cycle's own layers lend their curves, so another cycle on this face may crowd the same fragment differently. A molecule that may lie on top of the layer takes almost no room, so one that evaporates slowly can pile up past a layer. A metal complex's saddle is raised as its reactants are, and any other by the mean of its two sides. There are no hydrogen bonds between unlike species, so NH3 and H2O are hindered too much. In 5678 of our rev-vdW-DF2 calculations of a fragment or a saddle in a layer of another, made after this rule was chosen, the mean rise was 0.52 eV, and 0.80 eV by this rule, whose mean error was 0.50 eV (77% of the rises' mean size). 40% of those layers were of O, CO, Cl or F, and 75% on pure metals. A full layer can jam, since a step's products need their whole size in it, which can give a false lack of growth. Growth can be very sensitive to those sizes: making one residue 7% smaller cut one cycle's a hundredfold, and giving fragments that differ only in H their own sizes, in place of one, moved some onsets by over 200 K, in several functionals alike. The model also assumes that H crowds only H, that bare metal atoms crowd only each other, that a co-reactant's own O, N, halogen, Si, B, Al or Zn species crowd only each other (but for O beside a halide or oxide precursor), and that all the rest crowd each other. In DFT's layers those groups do crowd each other. The assumption stands in for a real layer's defects and for reactions on top of it, so the groups' amounts can add up to more than a real face holds. One further run has a single group. Where a layer was calculated in two cells, and its lone fragment binds more strongly in the wider one than in the narrower, that gain is left out, as is any smaller repulsion."}, "checks_against_measurements": ["This model missed our pass mark against published processes (70% of each outcome right, and temperatures within 50 K, better than guessing their median and 75% in order). So did an earlier version, whose cases guided its changes. It ran at its own doses, on flat faces, and is fitted to no case, but wasn't built blind to any. Growth counted, self-limited or not, at any temperature that the paper tried, unless one foreign solid stayed favoured. The figures are rev-vdW-DF2's. Its new cases are too few for a pass. Of 6 processes that grew the metal, it grew it in 3, but all of those are just old cases with one more dose. In 6 that grew an oxide or a nitride, it grew no metal, but nothing else either. For 7 precursors, its temperatures of decomposition were a mean 219 K from the published ones (42% of the absolute temperature; +162 K with its sign), or 120 K (23%; +40 K) if their carbon can become graphite, against 85 K for guessing their median. Many of the published ones are only upper bounds, and one is disputed. On the old cases, which are no test of the changes, it grew the metal in 19 of the 24 that did (RPBE in 4, and rev-vdW-DF2 in 2 if every adsorbate crowds every other), and wrongly in 3 of the 11 that didn't. It was off by 78 K (16%; +58 K) in 18 lowest reported temperatures of growth, against 47 K for guessing, and by 267 K (50%; +255 K) in 8 of decomposition, or 126 K (24%; +37 K) with graphite, against 86 K. Temperatures outside 50 to 650 °C count as those ends, and without graphite 9 of the 15 precursors didn't decompose below 650 °C. Most of the processes that grew the metal burn the ligands of Ru, Rh or Ir, and none confirms the model's growth from a chloride, or of a silicide or an aluminide.", "The model also missed our pass mark on published processes for Co, Cu, Ni, Pt, W and four nitrides, with no silicide or aluminide among them. They were listed beforehand, but the model was then changed after runs on closely related cycles, and a few weren't calculated. In rev-vdW-DF2 it grew the metal in 13 of 15 that did (7 if every adsorbate crowds every other, and 4 in RPBE), though two of those were only a Cu precursor's own decomposition. The count stayed at 13 until more of nitrogen's steps were added, which made it 14, but that came after these results had been seen, so the gain is no test. It grew the metal in just 2 of 12 more that had been set aside as poorer tests. It grew a conducting nitride in 2 of 10 that did, and only from 450 °C. Of 28 that gave an oxide, another nitride or nothing, it wrongly grew the conductor in 11 (4 with that crowding), and nothing in 14. With O₂ or O₃ as the only co-reactant, all 12 processes of Co, Cu, Ni and W really gave oxides, but it gave the metal in 7. It was off by a mean 122 K (23% of the absolute temperature; +89 K with its sign) in 11 lowest reported temperatures of growth, most of all on the nitrides, against 79 K for guessing their median. In 11 temperatures of decomposition, many only bounds and none on Cu or Ni, it was off by 264 K (51%; +264 K), or 135 K (26%; +84 K) with graphite, against 66 K. Those figures count as 650 °C the 2 that didn't grow below that, and the 7 that didn't decompose (1 with graphite).", "Against the tabulated enthalpies of 26 whole reactions of 12 precursors (halides, carbonyls and RuO₄), for each molecule of precursor, the mean absolute error was 1.57 eV (47% of the mean size) in rev-vdW-DF2, 1.59 (47%) in r²SCAN+rVV10, 1.94 (57%) in optB88-vdW and 1.76 (52%) in RPBE. Every one was too far uphill in every method, so the methods' spread doesn't show this error. VASP repeated three of them in all but RPBE, and was a further 0.05 to 0.36 eV uphill (2% to 13% of the error). In rev-vdW-DF2, 93 differences between them of over 0.3 eV (5.1 on average) were 15% off, and 95% had the right sign. So rev-vdW-DF2 missed our pass mark (0.5 eV and 15%). For 3 that burn two precursors' ligands, the mean absolute error was 5.53 eV (8.9% of the mean size) in rev-vdW-DF2, 4.46 (7.1%) in r²SCAN+rVV10, 5.67 (9.1%) in optB88-vdW and 4.88 (7.8%) in RPBE. So rev-vdW-DF2 missed our pass mark (the same).", "Against 15 barriers of small molecules on Ru, Rh, Ir and NiAl, derived from measurements (three are those of functionals that match molecular beams, one of them RPBE), the mean absolute error was 0.41 eV (46% of the mean size) in rev-vdW-DF2, 0.50 (55%) in r²SCAN+rVV10, 0.35 (39%) in optB88-vdW and 0.16 (18%) in RPBE. On average rev-vdW-DF2 put the 7 from the gas 0.56 eV (77%) too low, the 5 splittings on the surface 0.29 eV (31%) too low and the 3 recombinations 0.28 eV (22%) too high. In rev-vdW-DF2, 29 differences between them of over 0.2 eV (0.87 on average) were 58% off, and 86% had the right sign. So rev-vdW-DF2 missed our pass mark (0.2 eV and 25%, with differences under 50% off and 85% right in sign). RPBE met it. Trends between faces are barely tested. No measured case had a halogen, a precursor or a large ligand, or was on Mo or a silicide.", "Against 9 binding energies of H, O and small molecules on Ru, Rh and Ir, derived from measurements, the mean absolute error was 0.33 eV (29% of the mean size) in rev-vdW-DF2, 0.49 (43%) in r²SCAN+rVV10, 0.33 (29%) in optB88-vdW and 0.29 (25%) in RPBE. In rev-vdW-DF2, all of them were too strong. RPBE's error is mostly that of NH₃ and two alkanes, which it binds too weakly or not at all. In rev-vdW-DF2, 7 differences between them of over 0.2 eV (0.61 on average) were 25% off, and 100% had the right sign. So rev-vdW-DF2 missed our pass mark (0.2 eV and 25%, with differences under 50% off and 85% right in sign). Trends between faces are barely tested. No measured case had a halogen, a precursor or a large ligand, or was on Mo or a compound."], "this_network": {"fragments": 65, "steps": {"with a saddle": 96, "dropped, since a fragment of theirs falls apart by itself": 1}, "layers": 16}, "how_steps_are_given": "Each functional's list is the reaction energy and the barrier (electronic, in eV), and log10 of the rate constant per second at 200, 300 and 400 °C. All are for the bare face, and count from reactants that lie apart, so crowding changes them. A rate is the constant times each reactant's coverage, and a landing's is for one site at its dose's pressure. The bonds and the prefactor are rev-vdW-DF2's, and the prefactor goes with the electronic barrier at 300 °C. The lists of fastest steps rank only scissions, chosen transfers and desorption, and not additions or most other reverse steps, which may be faster.", "cycle": {"simulation": "rev-vdW-DF2's at 400 °C", "outcome": "no growth of CoSi2, with solid C favoured", "route": "A closed route for one unit of film, which doesn't run at any useful rate. It's pieced together from the commonest steps in any of that simulation's cycles, with a preference for taking up a co-reactant and for ordinary by-products.", "net": {"reaction": "Co(Me-amd)2(g) + 2 SiH4(g) → CoSi2(s) + 2 CH3CHNCH3(g) + 2 HCN(g) + 5 H2(g)", "electronic energy, and free energy at 200, 300 and 400 °C with each gas at 1 bar, in eV": {"rev-vdW-DF2": [0.9, -3.31, -4.07, -4.83], "r²SCAN+rVV10": [1.52, -2.69, -3.44, -4.2], "optB88-vdW": [1.18, -3.03, -3.79, -4.55], "RPBE": [0.51, -3.7, -4.45, -5.21]}, "agreement": "The functionals agree on the sign at 300 °C, where they differ by up to 1.01 eV, or 26% of its mean size.", "by_other_methods": {"about": "Enthalpy at 298 K, partly from measurement. The gases and the solid's free atoms are in each method, in Gaussians, with rev-vdW-DF2's vibrations. The atoms condense by their elements' measured enthalpies of sublimation (CRC Handbook, 2000), and a compound forms from its elements in rev-vdW-DF2. It has no spin–orbit coupling, whose lowering of a heavy atom would put deposition further downhill. No rate or simulation uses it. Against the tabulated enthalpies of 12 reductions of gaseous halides and oxides by H₂, the mean absolute error was 0.46 eV (20% of the mean size) in ωB97M-V, 0.55 (23%) in ωB97M(2) and 0.35 (15%) in CCSD(T). So ωB97M-V missed our pass mark (0.5 eV and 15%). On the 26 reactions by which the slabs' methods were checked, the mean absolute error was 0.72 eV (21% of the mean size) in ωB97M-V, 0.85 (25%) in ωB97M(2) and 0.32 (9.4%) in CCSD(T). On the 3 that burn ligands, the mean absolute error was 1.68 eV (2.7% of the mean size) in ωB97M-V, 1.68 (2.7%) in ωB97M(2) and 0.32 (2.1%) in CCSD(T) (on the 1 that gave a value). No scored case had Rh or Ir. The double hybrid ωB97M(2) can break down on Ni and Co complexes: it gives 4.0 eV for Ni(CO)4 → Ni + 4 CO, over twice CCSD(T)'s 1.9. No scored case had Co.", "enthalpy_at_25_°C_eV": {"ωB97M-V": 0.33, "ωB97M(2)": 0.31}}}, "doses": [{"dose": "Co(Me-amd)2", "sum": "Co(Me-amd)2(g) + 2 Si* → CoSi2(s) + 2 CH3CHNCH3(g) + 2 HCN(g) + H2(g)", "steps": [{"step": "Co(Me-amd)2(g) → Co(Me-amd)2*", "rev-vdW-DF2": [-3.51, 0.0, 3.7, 3.7, 3.7], "r²SCAN+rVV10": [-3.77, 0.0, 3.7, 3.7, 3.7], "optB88-vdW": [-3.5, 0.0, 3.7, 3.7, 3.7], "RPBE": [-0.51, 0.0, -3.4, -4.2, -4.7]}, {"step": "Co(Me-amd)2* → Co(Me-amd)* + Me-amd*", "note": "Its top is the highest of several saddles.", "rev-vdW-DF2": [-2.48, 0.5, 7.1, 8.0, 8.7], "r²SCAN+rVV10": [-2.49, 0.63, 5.7, 6.9, 7.7], "optB88-vdW": [-2.38, 0.57, 6.4, 7.4, 8.2], "RPBE": [-3.14, 0.63, 5.7, 6.8, 7.7], "bonds_at_the_saddle": "Co–N 1.96 Å", "log10_prefactor": 12.4}, {"step": "Co(Me-amd)* → Co* + Me-amd*", "rev-vdW-DF2": [-0.48, 0.48, 7.7, 8.6, 9.2], "r²SCAN+rVV10": [-0.48, 0.48, 7.8, 8.6, 9.2], "optB88-vdW": [-0.5, 0.49, 7.7, 8.6, 9.2], "RPBE": [-0.55, 0.59, 6.6, 7.7, 8.4], "bonds_at_the_saddle": "Co–N 2.36 Å", "log10_prefactor": 12.8}, {"step": "Me-amd* → CH3CNCH3* + CH3N*", "times": "2", "rev-vdW-DF2": [-0.64, 0.71, 5.5, 6.7, 7.5], "r²SCAN+rVV10": [-0.71, 0.72, 5.4, 6.6, 7.4], "optB88-vdW": [-0.73, 0.75, 5.1, 6.4, 7.3], "RPBE": [-0.65, 1.02, 2.2, 4.0, 5.2], "bonds_at_the_saddle": "C–N 1.80 Å", "log10_prefactor": 12.9}, {"step": "CH3N* → CH2N* + H*", "times": "2", "rev-vdW-DF2": [0.74, 1.23, 0.5, 2.5, 3.9], "r²SCAN+rVV10": [0.7, 1.28, -0.1, 2.0, 3.5], "optB88-vdW": [0.77, 1.26, 0.1, 2.2, 3.6], "RPBE": [0.79, 1.41, -1.4, 0.9, 2.5], "bonds_at_the_saddle": "C–H 1.68 Å", "log10_prefactor": 13.3}, {"step": "CH2N* → HCN* + H*", "times": "2", "rev-vdW-DF2": [0.41, 1.13, 2.2, 4.1, 5.4], "r²SCAN+rVV10": [0.16, 1.13, 2.2, 4.1, 5.4], "optB88-vdW": [0.5, 1.18, 1.7, 3.6, 5.0], "RPBE": [0.56, 1.18, 1.7, 3.7, 5.0], "bonds_at_the_saddle": "C–H 1.62 Å", "log10_prefactor": 14.1}, {"step": "CH3CNCH3* + H* → CH3CHNCH3*", "times": "2", "rev-vdW-DF2": [0.12, 0.47, 8.0, 8.8, 9.4], "r²SCAN+rVV10": [0.23, 0.6, 6.6, 7.7, 8.4], "optB88-vdW": [0.08, 0.46, 8.1, 8.9, 9.5], "RPBE": [0.12, 0.45, 8.2, 9.0, 9.5], "bonds_at_the_saddle": "C–H 1.50 Å", "log10_prefactor": 13.0}, {"step": "CH3CHNCH3* → CH3CHNCH3(g)", "times": "2", "rev-vdW-DF2": [1.66, 1.66, 1.1, 4.0, 6.0], "r²SCAN+rVV10": [1.87, 1.87, -1.1, 2.2, 4.4], "optB88-vdW": [1.74, 1.74, 0.2, 3.3, 5.4], "RPBE": [0.61, 0.61, 12.3, 13.1, 13.1], "log10_prefactor": 18.6}, {"step": "HCN* → HCN(g)", "times": "2", "rev-vdW-DF2": [1.46, 1.46, 2.2, 4.8, 6.6], "r²SCAN+rVV10": [1.75, 1.75, -0.9, 2.2, 4.4], "optB88-vdW": [1.39, 1.39, 3.0, 5.4, 7.1], "RPBE": [0.78, 0.78, 9.4, 10.7, 11.7], "log10_prefactor": 17.6}, {"step": "2 H* → H2*", "rev-vdW-DF2": [0.13, 0.34, 10.7, 11.4, 11.8], "r²SCAN+rVV10": [0.29, 0.49, 9.2, 10.1, 10.7], "optB88-vdW": [0.09, 0.34, 10.7, 11.4, 11.8], "RPBE": [0.07, 0.31, 11.1, 11.7, 12.1], "bonds_at_the_saddle": "H–H 1.38 Å", "log10_prefactor": 14.4}, {"step": "H2* → H2(g)", "rev-vdW-DF2": [0.39, 0.39, 11.3, 11.8, 12.2], "r²SCAN+rVV10": [0.52, 0.52, 9.9, 10.7, 11.2], "optB88-vdW": [0.36, 0.36, 11.6, 12.1, 12.4], "RPBE": [0.22, 0.22, 13.0, 13.1, 13.1], "log10_prefactor": 15.3}, {"step": "Co* → Co(s)", "reaction_energy_eV": {"rev-vdW-DF2": 1.18, "r²SCAN+rVV10": 1.08, "optB88-vdW": 1.07, "RPBE": 1.26}}, {"step": "1/2 Co(s) + Si* → 1/2 CoSi2(s)", "times": "2", "reaction_energy_eV": {"rev-vdW-DF2": -0.68, "r²SCAN+rVV10": -0.55, "optB88-vdW": -0.61, "RPBE": -0.56}}]}, {"dose": "SiH4", "sum": "2 SiH4(g) → 4 H2(g) + 2 Si*", "steps": [{"step": "SiH4(g) → SiH3* + H*", "times": "2", "note": "No minimum was found for SiH4*, whose pieces stand for it.", "rev-vdW-DF2": [-1.28, 0.0, 5.2, 5.1, 5.1], "r²SCAN+rVV10": [-1.64, 0.0, 5.2, 5.1, 5.1], "optB88-vdW": [-1.17, 0.0, 5.2, 5.1, 5.1], "RPBE": [-0.72, 0.0, 5.2, 5.1, 5.1]}, {"step": "SiH3* → SiH2* + H*", "times": "2", "rev-vdW-DF2": [0.03, 0.17, 11.9, 12.2, 12.4], "r²SCAN+rVV10": [-0.13, 0.16, 12.1, 12.3, 12.5], "optB88-vdW": [0.15, 0.2, 11.6, 11.9, 12.2], "RPBE": [0.06, 0.19, 11.7, 12.0, 12.3], "bonds_at_the_saddle": "Si–H 2.33 Å", "log10_prefactor": 13.7}, {"step": "SiH2* → SiH* + H*", "times": "2", "rev-vdW-DF2": [-0.36, 0.02, 12.9, 12.9, 12.9], "r²SCAN+rVV10": [-0.53, 0.0, 13.0, 13.1, 13.1], "optB88-vdW": [-0.28, 0.09, 12.2, 12.3, 12.4], "RPBE": [-0.4, 0.0, 13.0, 13.1, 13.1], "bonds_at_the_saddle": "Si–H 2.02 Å", "log10_prefactor": 13.1}, {"step": "SiH* → Si* + H*", "times": "2", "rev-vdW-DF2": [0.36, 0.63, 7.0, 8.1, 8.9], "r²SCAN+rVV10": [0.41, 0.77, 5.5, 6.9, 7.9], "optB88-vdW": [0.27, 0.56, 7.8, 8.8, 9.5], "RPBE": [0.41, 0.68, 6.4, 7.7, 8.5], "bonds_at_the_saddle": "Si–H 2.20 Å", "log10_prefactor": 13.7}, {"step": "2 H* → H2*", "times": "4", "values": "as above"}, {"step": "H2* → H2(g)", "times": "4", "values": "as above"}]}]}, "competing_reactions": {"fastest_steps_of_each_reactant_and_ligand": {"Co(Me-amd)2*": [{"step": "Co(Me-amd)2* → Co(Me-amd)* + Me-amd*", "values": "as above"}, {"step": "Co(Me-amd)2* → Co(CH3NC(CH3)NCH2)(Me-amd)* + H*", "rev-vdW-DF2": [-0.41, 0.98, 3.7, 5.3, 6.5], "r²SCAN+rVV10": [-0.5, 0.92, 4.4, 5.9, 7.0], "optB88-vdW": [-0.39, 1.15, 1.9, 3.9, 5.3], "RPBE": [-0.8, 1.04, 3.1, 4.8, 6.1], "bonds_at_the_saddle": "C–H 1.47 Å", "log10_prefactor": 14.0}, {"step": "Co(Me-amd)2* + H* → Co(Me-amd)* + HMe-amd*", "note": "Its top is the highest of several saddles.", "rev-vdW-DF2": [-2.24, 1.08, 2.1, 4.1, 5.5], "r²SCAN+rVV10": [-2.14, 1.28, 0.0, 2.3, 4.0], "optB88-vdW": [-2.19, 1.12, 1.7, 3.7, 5.2], "RPBE": [-2.82, 1.01, 2.8, 4.7, 6.0], "bonds_at_the_saddle": "Co–N 1.92 Å, N–H 1.41 Å", "log10_prefactor": 13.6}, {"step": "Co(Me-amd)2* → Co(Me-amd)2(g)", "rev-vdW-DF2": [3.51, 3.51, -11.8, -5.4, -1.0], "r²SCAN+rVV10": [3.77, 3.77, -14.6, -7.7, -2.9], "optB88-vdW": [3.5, 3.5, -11.7, -5.3, -0.9], "RPBE": [0.51, 0.51, 13.0, 13.1, 13.1], "log10_prefactor": 25.5}], "Me-amd*": [{"step": "Me-amd* → CH3CNCH3* + CH3N*", "values": "as above"}, {"step": "Me-amd* → CH3NC(CH3)NCH2* + H*", "rev-vdW-DF2": [-0.16, 0.96, 3.7, 5.2, 6.3], "r²SCAN+rVV10": [-0.31, 0.91, 4.3, 5.7, 6.7], "optB88-vdW": [-0.14, 1.04, 2.9, 4.6, 5.7], "RPBE": [-0.05, 1.08, 2.5, 4.2, 5.4], "bonds_at_the_saddle": "C–H 1.56 Å", "log10_prefactor": 13.7}]}, "the_precursor_alone": {"about": "One dose and purge of the precursor on the clean face at 400 °C, in rev-vdW-DF2's simulation.", "gases_given_off_less_taken_up_per_nm2": {"H2(g)": 21, "HCN(g)": 10, "C2H2(g)": 4.0, "Co(Me-amd)2(g)": -3.6, "CH3CHNCH3(g)": 0.11}, "left_on_each_nm2": {"Si*": 5.1, "CHCN*": 4.1, "Co*": 4.0, "C2*": 1.1, "N*": 0.065}, "one_of_its_routes": "Co(Me-amd)2(g) → Co* + C2H2(g) + 2 CHCN* + 2 HCN(g) + 6 H2(g)", "steps": [{"step": "Co(Me-amd)2(g) → Co(Me-amd)2*", "values": "as above"}, {"step": "Co(Me-amd)2* → Co(Me-amd)* + Me-amd*", "values": "as above"}, {"step": "Co(Me-amd)* → Co(CH3NC(CH3)NCH2)* + H*", "rev-vdW-DF2": [0.05, 0.8, 5.6, 6.9, 7.8], "r²SCAN+rVV10": [-0.08, 0.77, 6.0, 7.2, 8.0], "optB88-vdW": [0.08, 0.88, 4.8, 6.2, 7.2], "RPBE": [0.21, 0.88, 4.9, 6.3, 7.2], "bonds_at_the_saddle": "C–H 1.61 Å", "log10_prefactor": 14.0}, {"step": "Co(CH3NC(CH3)NCH2)* → Co* + CH3NC(CH3)NCH2*", "rev-vdW-DF2": [-0.69, 0.28, 10.5, 11.0, 11.3], "r²SCAN+rVV10": [-0.72, 0.27, 10.6, 11.0, 11.4], "optB88-vdW": [-0.71, 0.34, 9.9, 10.5, 10.9], "RPBE": [-0.81, 0.23, 11.0, 11.4, 11.7], "bonds_at_the_saddle": "Co–C 2.19 Å", "log10_prefactor": 13.4}, {"step": "CH3NC(CH3)NCH2* → CH3NC(CH3)NCH* + H*", "rev-vdW-DF2": [0.51, 0.9, 5.1, 6.5, 7.5], "r²SCAN+rVV10": [0.47, 0.87, 5.4, 6.8, 7.7], "optB88-vdW": [0.52, 0.99, 4.2, 5.7, 6.9], "RPBE": [0.68, 1.03, 3.7, 5.4, 6.6], "bonds_at_the_saddle": "C–H 1.69 Å", "log10_prefactor": 14.4}, {"step": "Me-amd* → CH3CNCH3* + CH3N*", "values": "as above"}, {"step": "CH3NC(CH3)NCH* → CH3CNCH* + CH3N*", "rev-vdW-DF2": [-0.24, 0.86, 4.4, 5.9, 6.9], "r²SCAN+rVV10": [-0.44, 0.81, 4.9, 6.3, 7.3], "optB88-vdW": [-0.2, 0.95, 3.5, 5.1, 6.3], "RPBE": [-0.31, 1.11, 1.7, 3.7, 5.0], "bonds_at_the_saddle": "C–N 2.01 Å", "log10_prefactor": 13.5}, {"step": "CH3CNCH3* → CH3CNCH2* + H*", "rev-vdW-DF2": [0.4, 1.13, 1.8, 3.7, 5.0], "r²SCAN+rVV10": [0.26, 1.1, 2.1, 3.9, 5.2], "optB88-vdW": [0.48, 1.23, 0.7, 2.8, 4.2], "RPBE": [0.57, 1.31, -0.2, 2.0, 3.6], "bonds_at_the_saddle": "C–H 1.58 Å", "log10_prefactor": 13.6}, {"step": "CH3CNCH2* → CH3CNCH* + H*", "rev-vdW-DF2": [0.36, 0.89, 5.0, 6.4, 7.5], "r²SCAN+rVV10": [0.16, 0.89, 5.0, 6.5, 7.5], "optB88-vdW": [0.43, 1.0, 3.9, 5.5, 6.6], "RPBE": [0.4, 1.08, 3.0, 4.8, 6.1], "bonds_at_the_saddle": "C–H 1.71 Å", "log10_prefactor": 14.3}, {"step": "CH3CNCH* → CH2CNCH* + H*", "times": "2", "rev-vdW-DF2": [0.28, 0.63, 7.3, 8.2, 8.9], "r²SCAN+rVV10": [0.24, 0.66, 7.0, 8.0, 8.7], "optB88-vdW": [0.33, 0.74, 6.1, 7.3, 8.1], "RPBE": [0.56, 0.92, 4.2, 5.7, 6.7], "bonds_at_the_saddle": "C–H 1.58 Å", "log10_prefactor": 13.8}, {"step": "CH2CNCH* → CH2CN* + CH*", "times": "2", "rev-vdW-DF2": [-0.04, 1.17, 1.3, 3.4, 4.9], "r²SCAN+rVV10": [-0.05, 1.26, 0.4, 2.6, 4.2], "optB88-vdW": [-0.16, 1.05, 2.5, 4.4, 5.8], "RPBE": [-0.16, 1.05, 2.5, 4.4, 5.8], "bonds_at_the_saddle": "C–N 2.25 Å", "log10_prefactor": 13.7}, {"step": "CH2CN* → CHCN* + H*", "times": "2", "rev-vdW-DF2": [0.22, 0.67, 7.5, 8.5, 9.2], "r²SCAN+rVV10": [-0.17, 0.48, 9.5, 10.2, 10.7], "optB88-vdW": [0.36, 0.86, 5.5, 6.8, 7.8], "RPBE": [0.29, 0.81, 6.0, 7.3, 8.2], "bonds_at_the_saddle": "C–H 1.75 Å", "log10_prefactor": 14.4}, {"step": "CH3N* → CH2N* + H*", "times": "2", "values": "as above"}, {"step": "CH2N* → HCN* + H*", "times": "2", "values": "as above"}, {"step": "HCN* → HCN(g)", "times": "2", "values": "as above"}, {"step": "2 CH* → C2H2*", "rev-vdW-DF2": [-0.26, 1.56, -3.1, -0.2, 1.8], "r²SCAN+rVV10": [-0.06, 1.95, -7.2, -3.6, -1.1], "optB88-vdW": [-0.27, 1.45, -2.0, 0.7, 2.6], "RPBE": [-0.19, 1.65, -4.1, -1.0, 1.1], "bonds_at_the_saddle": "C–C 2.54 Å", "log10_prefactor": 13.5}, {"step": "C2H2* → C2H2(g)", "rev-vdW-DF2": [2.65, 2.65, -10.1, -5.3, -2.0], "r²SCAN+rVV10": [3.03, 3.03, -14.1, -8.6, -4.8], "optB88-vdW": [2.56, 2.56, -9.1, -4.5, -1.3], "RPBE": [2.01, 2.01, -3.2, 0.3, 2.8], "log10_prefactor": 18.0}, {"step": "2 H* → H2*", "times": "6", "values": "as above"}, {"step": "H2* → H2(g)", "times": "6", "values": "as above"}]}, "by_thermodynamics": {"about": "Each reactant's most favourable overall reaction by itself or with the film, whatever its rate, among the calculated solids and this network's gases, by rev-vdW-DF2's free energy at 300 °C.", "Co(Me-amd)2": {"reaction": "12 CoSi2(s) + Co(Me-amd)2(g) → Si3N4(s) + 13 CoSi(s) + 8 SiC(s) + 9 H2(g)", "electronic energy, and free energy at 200, 300 and 400 °C with each gas at 1 bar, in eV": {"rev-vdW-DF2": [-10.96, -15.92, -16.57, -17.21], "r²SCAN+rVV10": [-11.09, -16.06, -16.7, -17.34], "optB88-vdW": [-11.5, -16.46, -17.11, -17.75], "RPBE": [-7.06, -12.03, -12.67, -13.31]}, "agreement": "The functionals agree on the sign at 300 °C, where they differ by up to 4.44 eV, or 28% of its mean size."}, "SiH4": {"reaction": "SiH4(g) → Si(s) + 2 H2(g)", "electronic energy, and free energy at 200, 300 and 400 °C with each gas at 1 bar, in eV": {"rev-vdW-DF2": [-0.24, -0.74, -0.84, -0.94], "r²SCAN+rVV10": [-0.18, -0.69, -0.78, -0.88], "optB88-vdW": [-0.2, -0.7, -0.8, -0.9], "RPBE": [0.0, -0.51, -0.6, -0.7]}, "agreement": "The functionals agree on the sign at 300 °C, where they differ by up to 0.24 eV, or 32% of its mean size."}}, "decomposition_in_the_gas": {"method": "Single points in Gaussian bases in our DFT code, on PBE0-D3(BJ) structures, for the single steps that a search with the learned potential OrbMol-v2 found likeliest. Saddles have transition-state theory's rates, and bonds that break without one a ceiling, from rejoining at every collision. The rates are for 10 Pa of the vapour in 100 Pa of N2, and are forward ones alone, so less is lost where the products rejoin. Surfaces, chains and routes of several steps aren't counted, and can be far faster. Against 5 measured rates of silanes' and aluminium alkyls' eliminations at high pressure, the rates were off by a mean factor of 18.1 in ωB97M-V, 19.8 in PBE0-D3(BJ) and 86.0 in r²SCAN-D4. As free-energy barriers, in ωB97M-V, 8 differences between them of over 0.2 eV (0.68 on average) were 29% off, and 100% had the right sign. So ωB97M-V missed our pass mark (tenfold, with differences under 50% off and 85% right in sign). No transition metal's rate was checked, nor the slowing at low pressure. These rates aren't in the simulation.", "Co(Me-amd)2": {"fastest_at_400_°C": "Co(Me-amd)2 → CoH(Me-amd) + CH3NC(CH3)NCH2", "log10 of a ceiling on the calculated channels' forward rate per second at 200, 300 and 400 °C": {"ωB97M-V": [-8.4, -3.3, 0.2], "PBE0-D3(BJ)": [-9.8, -4.4, -0.7], "r²SCAN-D4": [-8.3, -3.6, -0.1], "ωB97M(2)": [-9.2, -4.0, -0.3]}}, "SiH4": {"fastest_at_400_°C": "SiH4 → SiH2 + H2", "doubts": ["This molecule is one of the check's. At 837 °C and high pressure, ωB97M-V's rate for single molecules is 7.4 times too slow."], "log10 of the calculated channels' forward rate per second at 200, 300 and 400 °C": {"ωB97M-V": [-13.9, -9.4, -6.3], "PBE0-D3(BJ)": [-14.8, -10.2, -6.9], "r²SCAN-D4": [-15.2, -10.5, -7.2], "ωB97M(2)": [-14.9, -10.2, -7.0], "CCSD(T)": [-14.4, -9.8, -6.7]}}}}, "simulated_growth": {"about": "Simulated every 25 °C. Growth is the metal's atoms a nm² in the last cycle, and counts from 0.15. It's unlimited, as in chemical vapour deposition, if it's over 30 or if a dose of the precursor by itself still deposits over a quarter as much after 200 to 1,900 s of it, on the shared steps, which lack any traps or routes that this cycle's add. That deposit may then still be changing, by tenfold or more. What one reactant deposits otherwise is named at about that share, and etching is a net loss of the metal. Such rates assume an endless supply of gas. Self-limited growth needn't be saturated, since the cycle may clear the residues that stop a reactant by itself. A window is where growth is self-limited, the metal's share of the deposit is within 9 at.% of the film's, the precursor doesn't go on depositing with its residues, and no foreign solid is named. One is named only if it's favoured at the end of every dose (in unlimited growth, of the precursor's), among the elements and the incomplete set of compounds, nearly all binary, that were calculated. The face also has to hold over one atom a nm² of each of its foreign elements, even if only in whole ligands, so a solid may be favoured within a window too. Of several, the one that gains most for each of its atoms is named, though another may be more stable. All four functionals put every checked deposition from a halide, a carbonyl or RuO4 too far uphill, by about half of its enthalpy's mean size, so a lack of growth, or etching, may be false even where they agree.", "doubt": "The precursor's carbon has no sink in the model's main runs, so any that stays shuts the face, and limits the growth by assumption. A lack of deposition by the precursor alone, or a window's upper end, is therefore no sign that it's stable. In the other limit, if its carbon can also become graphite with no barrier, which may be too easy, the precursor alone first goes on depositing at 350 °C in rev-vdW-DF2. Only bare C atoms and chains become graphite, so any other fragments can jam the face, and delay that by over 100 K. Each functional takes free Co(Me-amd)2 at its own lowest spin, with 1 unpaired electron in rev-vdW-DF2, but 3 in r²SCAN+rVV10. On the face they all began from rev-vdW-DF2's spin, so one that favours another may bind it too weakly, by up to several tenths of an eV.", "rev-vdW-DF2": {"outcomes": {"50 to 400 °C": "no growth of CoSi2, with solid C favoured", "425 to 650 °C": "no growth of CoSi2, with solid SiC favoured"}, "°C": [100, 150, 200, 250, 300, 350, 400], "Co in a cycle": [0.019, 0, 0, 0, 0.0054, 0.012, 0], "Si in a cycle": [0.038, 0.0052, 0, 0, 0.011, 0.023, 0], "Co from the precursor alone, with no sink for its carbon": [0, 0, 0, 0, 0, 0.021, 0], "Co from the precursor alone, if its residues can form solids, and its carbon graphite, with no barrier": [0, 0, 0, 0, 0, 2.0, 3.4], "still_changing_in_the_last_cycle": "100 to 125, 175 and 350 °C", "earlier_cycles_that_did_grow_where_the_last_doesn't,_if_ten_or_more": {"125 °C": 14}, "C left in broken ligands by its first dose": [22, 21, 23, 23, 23, 22, 10], "at_400_°C_where_the_cycles_give_no_growth": {"left_on_each_nm2": {"Si*": 15, "C2*": 6.4}, "most_limiting_step": "The face is still slowly filling with C, of which the doses remove less than they bring."}}, "r²SCAN+rVV10": {"outcomes": {"50 to 125 °C": "no growth of CoSi2, with solid Si3N4 favoured", "150 to 250 °C": "no growth of CoSi2, with solid C favoured", "275 to 650 °C": "no growth of CoSi2, with solid SiC favoured"}, "°C": [100, 150, 200, 250, 300, 350, 400], "Co in a cycle": [0, 0, 0, 0, 0, 0, 0.0063], "Si in a cycle": [0, 0, 0, 0, 0, 0, 0.013], "Co from the precursor alone, with no sink for its carbon": [0, 0.0098, 0, 0, 0, 0, 0], "Co from the precursor alone, if its residues can form solids, and its carbon graphite, with no barrier": [0, 0.0098, 0, 0, 0, 0, 0.0099], "still_changing_in_the_last_cycle": "75 and 400 °C", "C left in broken ligands by its first dose": [26, 24, 21, 24, 22, 20, 17], "at_400_°C_where_the_cycles_give_no_growth": {"left_on_each_nm2": {"Si*": 15, "C2*": 4.9, "CHCN*": 0.8, "N*": 0.055}, "most_limiting_step": "None was confirmed. Making CN* + H* → HCN* ten times faster both ways raises the growth a few cycles later from 0.0056 to 0.014, the most of 26 tried that pile up no residue, but that gain fades. Over the last 20 of 200 more cycles the mean growth is 0.00029 with that haste, and 0.00047 without. No other step was followed so long."}}, "optB88-vdW": {"outcomes": {"50 to 375 °C": "no growth of CoSi2, with solid C favoured", "400 to 650 °C": "no growth of CoSi2, with solid SiC favoured"}, "°C": [100, 150, 200, 250, 300, 350, 400], "Co in a cycle": [0.0059, 0.0066, 0, 0, 0.02, 0, 0], "Si in a cycle": [0.012, 0.013, 0, 0, 0.04, 0, 0], "Co from the precursor alone, with no sink for its carbon": [0.0058, 0.022, 0, 0, 0, 0.015, 0], "Co from the precursor alone, if its residues can form solids, and its carbon graphite, with no barrier": [0.0058, 0.022, 0, 0, 0.0051, 3.0, 5.6], "still_changing_in_the_last_cycle": "125 to 150 and 325 °C", "C left in broken ligands by its first dose": [23, 22, 20, 22, 23, 18, 6.2], "at_400_°C_where_the_cycles_give_no_growth": {"left_on_each_nm2": {"Si*": 15, "C2*": 6.5}, "most_limiting_step": "The face is still slowly filling with C, of which the doses remove less than they bring."}}, "RPBE": {"outcomes": {"50 to 650 °C": "no growth of CoSi2"}, "°C": [100, 150, 200, 250, 300, 350, 400], "Co in a cycle": [0, 0, 0, 0, 0, 0, 0], "Si in a cycle": [0.0081, 0, 0, 0, 0, 0, 0], "Co from the precursor alone, with no sink for its carbon": [0, 0, 0, 0, 0, 0, "etches all within reach"], "Co from the precursor alone, if its residues can form solids, and its carbon graphite, with no barrier": [0, 0, 0, 0, 0, 0, 0], "still_changing_in_the_last_cycle": "100 to 125 °C", "C left in broken ligands by its first dose": [0, 0, 0, 0, 0, 0, 0], "at_400_°C_where_the_cycles_give_no_growth": {"left_on_each_nm2": {"Si*": 15}}}, "rev-vdW-DF2, if every adsorbate crowds every other": {"50 °C": "no growth of CoSi2, with solid Si3N4 favoured", "75 to 175 °C": "no growth of CoSi2, with solid C favoured", "200 °C": "no growth of CoSi2, with solid Si3N4 favoured", "225 °C": "no growth of CoSi2, with solid C favoured", "250 to 650 °C": "no growth of CoSi2"}}, "one_simulated_cycle": {"about": "Cycle 100 of rev-vdW-DF2's simulation at 400 °C, on each nm². Only the largest amounts are given.", "doses": [{"dose": "Co(Me-amd)2", "gases_given_off_less_taken_up": {}, "left_after_its_purge": {"Si*": 15, "C2*": 6.4}, "change_in_solids": {}}, {"dose": "SiH4", "gases_given_off_less_taken_up": {}, "left_after_its_purge": {"Si*": 15, "C2*": 6.4}, "change_in_solids": {}}]}, "simulated_window_up_to_400_°C": {"rev-vdW-DF2": "none", "r²SCAN+rVV10": "none", "optB88-vdW": "none", "RPBE": "none", "agreement": "No functional has one.", "rev-vdW-DF2, if every adsorbate crowds every other": "none"}}